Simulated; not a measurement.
{"formula": "CsTmZnTe3", "space_group": "Cmcm", "property": "orbital make-up of the electronic states", "method": {"name": "r²SCAN+rVV10, with Löwdin's projections of the states", "program": "our DFT code", "known_error": "In our tests on 61 crystals, our DFT code and VASP agreed within 0.05 eV on a centre and 1 point on a share nine times in ten, but another choice of orbitals often changes a share by 10 to 60% of itself, and typically moves a centre by 0.1 eV, or by 0.3 for an early metal's d and 0.7 for a metal's p."}, "notes": ["Our DFT code projects the states on free atoms' orbitals, made orthogonal by Löwdin's method, and our own script averages over energy, so counts and shares are approximate.", "A shell's centre is the mean energy of the middle 80% of its filled states, over all its element's atoms, and its marks are the means around their 10% and 90% points. Its count includes its share of the bonds, so a formally empty shell has one too.", "In our tests against measurement (in arXiv:1505.05245 and arXiv:2007.11150), r²SCAN put the d states of Zn and Cd 1.6 to 3.2 eV too high.", "Energies are from the valence-band top, and states are counted down to −17 eV. A shell may have gaps between its marks, so its centre is a mean and needn't be a level. Weight in a distant band can pull a mark far out, and the centre too.", "The shares of the highest filled and the lowest empty state are means over any states that are degenerate with them. Those within 0.3 eV can differ, since a flatter band nearby can outweigh that state.", "The rest of the states lies in shells that aren't named, such as most elements' outer s, or in no orbital, as between the atoms. At the lowest empty state it is so large that the named shells are a poor description. Most metals' empty p shells aren't projected on, so their neighbours' counts and shares take in part of that weight.", "The empty d shell of Cs isn't projected on, so the other atoms' shares take in part of that weight.", "The d shell of Tm is wide enough to take in part of the neighbours' states, so its weight in the filled states can be too high.", "These states are calculated without spin–orbit coupling, which would split Cs 5p and Te 5p.", "The remaining notes are on the crystal's structure and ground state.", "Tm is calculated as trivalent, with its 4f electrons held in the core, so their moment and levels are left out. Its PAW file is pslibrary's, regenerated with an added f projector that was set by agreement with VASP.", "Tm's empty 4f level may really lie below the conduction band, and narrow the gap.", "The gap in r²SCAN+rVV10 is typically 20 to 30% too narrow, by our tests.", "With spin–orbit coupling a gap in r²SCAN+rVV10 is usually too narrow, so it needn't be nearer the real one than the gap without.", "The ground state's values with spin–orbit coupling are our DFT code's without it, plus the changes that VASP finds in r²SCAN, since our DFT code can't add it with our PAW files that hold 4f electrons in the core."], "caution": "The crystal's structure or ground state is in some doubt; see the notes after the results.", "structure": {"cell": {"a": 4.346, "b": 16.742, "c": 11.509}, "sites": [["Cs", "4c", 0, 0.2549, 0.25], ["Tm", "4a", 0, 0, 0], ["Zn", "4c", 0, 0.5401, 0.25], ["Te", "4c", 0, 0.9419, 0.25], ["Te", "8f", 0, 0.3784, 0.5547]], "relaxed_in": "r²SCAN+rVV10", "starting_structure": "a measured one from the Crystallography Open Database"}, "values": {"filled_shells": {"Cs 5p": {"electrons_per_atom": 6.0, "centre_eV": -8.64, "lower_mark_eV": -8.9, "upper_mark_eV": -8.5}, "Tm 5d": {"electrons_per_atom": 1.9, "centre_eV": null, "lower_mark_eV": null, "upper_mark_eV": -1.3}, "Zn 3d": {"electrons_per_atom": 10.0, "centre_eV": -7.0, "lower_mark_eV": -7.1, "upper_mark_eV": -6.9}, "Te 5s": {"electrons_per_atom": 1.8, "centre_eV": -10.7, "lower_mark_eV": -11.3, "upper_mark_eV": -8.2}, "Te 5p": {"electrons_per_atom": 4.9, "centre_eV": -2.01, "lower_mark_eV": -4.0, "upper_mark_eV": -0.8}}, "shares_within_0.3_eV_of_the_valence_band_top_percent": {"Te 5p": 95, "Tm 5d": 2, "Zn 3d": 1, "the rest": 2}, "shares_within_0.3_eV_of_the_conduction_band_bottom_percent": {"Tm 5d": 58, "Te 5p": 10, "Te 5s": 1, "the rest": 32}, "shares_of_the_highest_filled_state_percent": {"Te 5p": 97, "Zn 3d": 1, "the rest": 1}, "shares_of_the_lowest_empty_state_percent": {"Tm 5d": 50, "Te 5p": 8, "Te 5s": 2, "the rest": 40}}, "ground_state": {"method": "r²SCAN+rVV10", "program": "our DFT code", "energy_above_hull_meV_per_atom": 0, "magnetic_order_without_4f_moments": "none"}, "notes_on_the_results": {"notes": ["Part of Tm 5d lies far down, among the s bands, which pull its lower mark down to −9.9 eV, and can pull its centre too, which comes out at −2.99 eV, so neither is given as a value.", "The highest energy at which Cs 5p holds most of the states is −8.42 eV, and the next band begins 1.30 eV above that.", "The remaining notes are on the crystal's structure and ground state.", "The ground state's band edges weren't searched for again with spin–orbit coupling, so its gap with that may be too wide."]}, "run_times": {"this_property": ["Our DFT code, r²SCAN+rVV10 single point with density of states (12 atoms, 108 k-points, 845-point k-mesh for the density of states): 45 s on 16 vCPUs (AMD EPYC)."]}}